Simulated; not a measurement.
{"formula": "Ba3MgRuIrO9", "space_group": "P-3m1", "property": "relaxed structure and formation energy", "method": {"name": "r²SCAN", "program": "dft", "known_error": "On oxides and halides in our tests, it missed measured formation enthalpies by 0.07 eV per atom and volumes by 1% on average. Its competing phases and elements may have used one too. Put on one zero, their energies agreed within 0.13 meV per atom in nine of ten, but about one magnetic run in fifty ended in another state."}, "notes": ["A learned potential took the relaxation's first steps, and DFT finished it. No distortion of lower symmetry was looked for, except any that an order of spins or orbitals brings, so the crystal may be unstable against one.", "The values with spin–orbit coupling rest on a further run, with no atom moved and the spins started along c. All the others leave it out.", "The hull is built from a list of measured and predicted phases of these elements, in the same method. Most of those were relaxed by a learned potential and then loosely by DFT, which in a few left the potential's cell as it was.", "In our tests the cohesive energies of 22 transition metals missed by 0.4 eV per atom on average, and a compound carries its elements' errors in proportion.", "A label such as Ba1 counts that element's sites, in the structure's order.", "Our list of phases has no other structure of this formula, so none was compared.", "The relaxed crystal is itself among the listed phases, one from the Materials Project.", "Its gap is called direct or indirect in the zone of the magnetic cell, which is twice as large as the crystal's primitive cell and folds its bands.", "With spin–orbit coupling a gap in r²SCAN is usually too narrow, so it needn't be nearer the real one than the gap without.", "The magnetic orders were compared without spin–orbit coupling, which is strong on Ru and Ir, and can change which is lowest.", "r²SCAN can choose the wrong magnetic order, or give one to a crystal that really has none."], "caution": "Some of these results are doubtful; see the notes after them.", "structure": {"cell": {"a": 5.773, "c": 14.212}, "sites": [["Ba", "2c", 0, 0, 0.2488], ["Ba", "2d", "1/3", "2/3", 0.0883], ["Ba", "2d", "1/3", "2/3", 0.41], ["Mg", "1a", 0, 0, 0], ["Mg", "1b", 0, 0, 0.5], ["Ru", "2d", "1/3", "2/3", 0.6531], ["Ir", "2d", "1/3", "2/3", 0.8448], ["O", "6i", 0.1717, 0.8283, 0.583], ["O", "6i", 0.1709, 0.8291, 0.9181], ["O", "6i", 0.484, 0.516, 0.7498]], "relaxed_in": "r²SCAN", "before_relaxation": {"source": "a calculated one from the Materials Project", "space_group": "P-3m1", "cell": {"a": 5.833, "c": 14.447}, "sites": [["Ba", "2c", 0, 0, 0.2494], ["Ba", "2d", "1/3", "2/3", 0.088], ["Ba", "2d", "1/3", "2/3", 0.4112], ["Mg", "1a", 0, 0, 0], ["Mg", "1b", 0, 0, 0.5], ["Ru", "2d", "1/3", "2/3", 0.6531], ["Ir", "2d", "1/3", "2/3", 0.8454], ["O", "6i", 0.1703, 0.8297, 0.5832], ["O", "6i", 0.1696, 0.8304, 0.918], ["O", "6i", 0.4829, 0.5171, 0.7505]]}}, "values": {"formation_energy_eV_per_atom": -2.242, "energy_above_hull_meV_per_atom": 3, "cohesive_energy_eV_per_atom": 5.36, "band_gap_eV": 0.17, "gap_is_direct": true, "least_direct_gap_eV": 0.17, "density_g_per_cm3": 7.07, "volume_Å3_per_atom": 13.67, "magnetic_order": "antiferromagnetic", "kind_of_order_is_decided_in_this_method": true, "net_moment_μB_per_formula_unit": 0.0, "formation_energy_with_spin_orbit_eV_per_atom": -2.251, "band_gap_with_spin_orbit_eV": 0.0, "dimensions_of_bonding": 3, "is_polar": false, "nearest_neighbours_Å": {"Ru–O": 1.9, "Ir–O": 1.93, "Mg–O": 2.07, "Ba–O": 2.89}, "neighbours": {"Ba1, Ba2 and Ba3": "12 O at 2.89 to 2.94 Å", "Mg1 and Mg2": "6 O at 2.07 to 2.08 Å [MgO₆ octahedron]", "Ru": "6 O (3 at 1.90 and 3 at 2.04 Å) [RuO₆ octahedron, angles 80 to 95°]", "Ir": "6 O (3 at 1.93 and 3 at 2.02 Å) [IrO₆ octahedron, angles 80 to 94°]", "O1": "1 Ru at 1.90 Å, 1 Mg at 2.08 Å and 4 Ba (2 at 2.89 and 2 at 2.94 Å)", "O2": "1 Ir at 1.93 Å, 1 Mg at 2.07 Å and 4 Ba (2 at 2.89, 1 at 2.91 and 1 at 2.92 Å)", "O3": "1 Ir at 2.02 Å, 1 Ru at 2.04 Å (Ir–O–Ru 84°) and 4 Ba (2 at 2.89, 1 at 2.91 and 1 at 2.94 Å)"}, "shortest_distances_of_other_pairs_Å": {"Ru–Ir": 2.73, "Ba–Ru": 3.45, "Ba–Ir": 3.46, "Ba–Mg": 3.54, "Mg–Ru": 3.98, "Mg–Ir": 4.0}, "lowest_mixture_of_other_formulas": [{"formula": "Ba3MgRu2O9", "space_group": "P6_3/mmc", "share_of_atoms": 0.5, "formation_energy_eV_per_atom": -2.339, "structure_is_from": "the Materials Project"}, {"formula": "Ba4MgIr3O12", "space_group": "R-3m", "share_of_atoms": 0.333, "formation_energy_eV_per_atom": -2.071, "structure_is_by_analogy": true}, {"formula": "Ba2MgIrO6", "space_group": "Fm-3m", "share_of_atoms": 0.167, "formation_energy_eV_per_atom": -2.313, "structure_is_from": "Alexandria"}], "energy_above_that_mixture_meV_per_atom": 3}, "notes_on_the_results": {"notes": ["Through its 12 O, Ba1 shares faces with 6 Ba, 2 Mg, 3 Ru and 3 Ir, and corners with 12 Ba. Through its 12 O, Ba2 shares faces with 7 Ba, 3 Mg and 4 Ir, and corners with 9 Ba and 3 Ru. Through its 12 O, Ba3 shares faces with 7 Ba, 3 Mg and 4 Ru, and corners with 9 Ba and 3 Ir. Through its 6 O, Mg1 shares faces with 8 Ba, and corners with 6 Ir. Through its 6 O, Mg2 shares faces with 8 Ba, and corners with 6 Ru. Through its 6 O, Ru shares faces with 7 Ba and 1 Ir, and corners with 3 Ba and 3 Mg. Through its 6 O, Ir shares faces with 7 Ba and 1 Ru, and corners with 3 Ba and 3 Mg.", "The formation energy is relative to bcc Ba, hcp Mg, hcp Ru, fcc Ir and O₂ molecules.", "In its magnetic order, a distortion strains the crystal by up to 0.4% and shifts atoms by up to 0.02 Å, which is averaged out in the structure that is given. Before that averaging, Ir has 6 O at 1.92 to 2.04 Å.", "With spin–orbit coupling any gap is at most 0.01 eV.", "Without a U, the gap in r²SCAN of a compound with moments on an open d shell can be several times too narrow."]}, "run_times": {"relaxation_and_ground_state": ["The learned potential PET-MAD, first guess at the structure, which DFT may not use (30 atoms): 12 s on 4 vCPUs (Intel Xeon).", "r²SCAN single point, 2 runs (30 atoms): 21 s (72 k-points, light settings) and 34 s (36 k-points, spin-polarised) on 4 vCPUs (AMD EPYC).", "r²SCAN single point, 22 runs (spin-polarised): from 14 s (30 atoms, 72 k-points, light settings) to 68 s (30 atoms, 243 k-points) on 16 vCPUs (AMD EPYC), summing to 12 min.", "r²SCAN relaxation, with its SCF unconverged (30 atoms, 50 k-points, spin-polarised): 83 s on 16 vCPUs (AMD EPYC).", "r²SCAN relaxation, 3 runs (spin-polarised): from 7.1 min (30 atoms, 50 k-points, 8 steps) to 17 min (60 atoms, 64 k-points, 8 steps) on 16 vCPUs (AMD EPYC), summing to 38 min.", "r²SCAN relaxation, 4 runs (spin-polarised): from 25 s (30 atoms, 144 k-points, 3 steps) to 2.5 min (60 atoms, 64 k-points, 5 steps) on 16 vCPUs (AMD EPYC), summing to 5.7 min.", "r²SCAN single point with band energies, 3 runs (60 atoms, spin-polarised): from 34 s (15 k-points, bands at 7 k-points) to 3.1 min (64 k-points, bands at 79 k-points) on 16 vCPUs (AMD EPYC), summing to 5.1 min.", "r²SCAN+SOC single point with band energies (60 atoms, 15 k-points, bands at 7 k-points): 14 min on 16 vCPUs (AMD EPYC).", "Together these used 20 vCPU-hours."]}}